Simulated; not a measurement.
{"formula": "CoAlTeO6", "space_group": "C2/c", "property": "refractive index and optical absorption", "method": {"name": "r²SCAN+U by independent particles, moved to HSE06's gap, without excitons, local fields, phonons or spin–orbit coupling", "program": "dft", "known_error": "We have no test on magnets, and in our tests on 54 other crystals with direct gaps over 1.2 eV, it missed the refractive index measured below the gap by 3% on average."}, "notes": ["The onsets share the error of HSE06's gap. In our tests on 44 magnetic insulators of 3d metals, HSE06 missed the measured gap, mostly an edge of absorption, by 0.7 eV on average, and was usually too wide.", "Coordinates of k are in the reciprocal axes of the conventional cell.", "The remaining notes are on the crystal's structure and ground state.", "The crystal's structure is within 0.1 Å of space group P-31c.", "In our tests on oxides, the gap in r²SCAN with a U missed measured ones by 0.5 eV on average, and was about as often too wide as too narrow.", "r²SCAN+U can choose the wrong magnetic order, or give one to a crystal that really has none.", "With a U, an order of the d orbitals can distort a crystal far more than it really does."], "caution": "Some of these results are doubtful; see the notes after them.", "values": {"refractive_index_at_long_wavelengths": 2.19, "electronic_permittivity": 4.8, "refractive_index_at_589_nm": 2.47, "refractive_index_at_589_nm_by_polarisation": {"along b": 2.41, "at 19° from a": 2.42, "at 19° from c": 2.57}, "birefringence_at_long_wavelengths": 0.047, "birefringence_at_589_nm": 0.156, "abbe_number": null, "onset_of_direct_absorption_at_1_per_μm_eV": 2.38, "onset_above_band_gap_eV": 0.08, "onset_of_direct_absorption_at_10_per_μm_eV": 2.49, "direct_absorption_at_589_nm_per_μm": 0, "efficiency_of_an_ideal_solar_cell_0.5_μm_thick_by_direct_absorption_percent": 14.6}, "structure": {"cell": {"a": 4.897, "b": 8.546, "c": 8.689, "beta": 90.13}, "sites": [["Co", "4a", 0, 0, 0], ["Al", "4e", 0, 0.334, 0.25], ["Te", "4e", 0, 0.667, 0.25], ["O", "8f", 0.1562, 0.4986, 0.3682], ["O", "8f", 0.169, 0.1739, 0.3688], ["O", "8f", 0.1768, 0.1721, 0.868]], "relaxed_in": "r²SCAN+U (U = 2.3 eV on Co)", "starting_structure": "a calculated one from the Alexandria database"}, "ground_state": {"method": "r²SCAN+U", "program": "dft", "energy_above_hull_meV_per_atom": 108, "magnetic_order": "antiferromagnetic", "kind_of_order_is_decided_in_this_method": false}, "notes_on_the_results": {"notes": ["Every transition is moved up by 1.23 eV, which makes the least direct gap 2.30 eV, as in HSE06. That is also its band gap.", "The transition across r²SCAN+U's least direct gap, at the zone-boundary point k = (0.5, 0.5, 0), is forbidden or nearly so: its Kane energy 2|p|²/m is under 0.01 eV. No transition at that point up to 3.0 eV higher has a mean Kane energy of 1 eV.", "Some polarisation reaches 1 per μm at 2.36 eV, and at 2.46 eV all of them do, a spread of 0.10 eV. The first polarisation lies at 4° from c and the last at 3° from a, 83° apart.", "Up to 9 eV, the mean ε₂, smoothed by 0.1 eV, has 5 peaks, of which the lowest in energy and the most prominent are 3.8 at 2.6 eV, 3.6 at 2.9 eV, 3.4 at 4.5 eV and 3.0 at 5.6 eV.", "The mean index rises by 0.5594 from 656 to 486 nm, for an Abbe number of 2.6, which doesn't count, since the crystal absorbs at or near those wavelengths.", "Sunlight (AM1.5G) offers 8.9 mA/cm² above the band gap of 2.30 eV, of which a film 500 nm thick on a mirror, with no reflection at its front, absorbs 8.0. With only the radiative loss of a perfect absorber with that gap, a film's efficiency would be 14.6%. That is as uncertain as the absorption near the edge.", "The shift exceeds the gap that it corrects, so the strength of the absorption near the edge is uncertain. Where that absorption is strong, the index is uncertain too, even at long wavelengths. In a magnet one shift for all transitions is crude, and those within an ion's own shell, which colour many such crystals, are missing. If p, d or f levels of Te form a band edge, spin–orbit coupling mixes them, which can brighten a weak or forbidden transition, though not one that parity forbids, and can shrink the spread between polarisations.", "The remaining notes are on the crystal's structure and ground state.", "The crystal's relaxation began in space group P-31c with 18 atoms in the primitive cell, and didn't keep that symmetry."]}, "run_times": {"this_property": ["HSE06 single point with band energies (18 atoms, 48 k-points, bands at 3 k-points, spin-polarised): 90 s on 16 vCPUs (AMD EPYC).", "r²SCAN+U single point with independent-particle optics (18 atoms, 256 k-points, 127 bands, k·p interpolation between the k-points, spin-polarised): 83 s on 16 vCPUs (AMD EPYC).", "r²SCAN+U single point with independent-particle optics (18 atoms, 256 k-points, 1 k-point for the optics, 33 empty bands, spin-polarised): 88 s on 16 vCPUs (AMD EPYC).", "Together these used 70 vCPU-minutes."]}}